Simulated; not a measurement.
{"formula": "YMgPd4Al2", "space_group": "R-3m", "property": "electric field gradients and quadrupole couplings", "method": {"name": "r²SCAN", "program": "our DFT code", "known_error": "In our tests on 74 crystals, 83 quadrupole couplings of various elements lay typically 10% from the measured ones, and within 25% four times in five, though small ones can be far off."}, "notes": ["The gradients are for atoms at rest. Vzz is the tensor's principal value of largest size. A coupling is the size of eQVzz/h, for the isotope's tabulated quadrupole moment Q (Stone, IAEA, INDC(NDS)-0833, 2021). A site's number counts its element's sites in the structure's order."], "caution": "Some of these results are doubtful; see the notes after them.", "structure": {"cell": {"a": 4.353, "c": 24.592}, "sites": [["Y", "3a", 0, 0, 0], ["Mg", "3b", 0, 0, 0.5], ["Pd", "6c", 0, 0, 0.128], ["Pd", "6c", 0, 0, 0.3971], ["Al", "6c", 0, 0, 0.2404]], "relaxed_in": "r²SCAN", "starting_structure": "a calculated one from the Alexandria database"}, "values": {"sites": {"Y": {"Vzz_1e21_V_per_m2": -5.32, "asymmetry": 0.0}, "Mg": {"Vzz_1e21_V_per_m2": -0.27, "asymmetry": 0.0, "isotope": "25Mg", "quadrupole_coupling_size_MHz": 1.3, "highest_NQR_line_MHz": 0.391}, "Pd1": {"Vzz_1e21_V_per_m2": 0.76, "asymmetry": 0.0, "isotope": "105Pd", "quadrupole_coupling_size_MHz": 12.2, "highest_NQR_line_MHz": 3.66}, "Pd2": {"Vzz_1e21_V_per_m2": 5.12, "asymmetry": 0.0, "isotope": "105Pd", "quadrupole_coupling_size_MHz": 81.7, "highest_NQR_line_MHz": 24.5}, "Al": {"Vzz_1e21_V_per_m2": 1.97, "asymmetry": 0.0, "Vzz_axis": "along c (towards a neighbouring Pd)", "isotope": "27Al", "quadrupole_coupling_size_MHz": 6.99, "highest_NQR_line_MHz": 2.1}}}, "ground_state": {"method": "r²SCAN", "program": "our DFT code", "energy_above_hull_meV_per_atom": 56, "magnetic_order": "none"}, "notes_on_the_results": {"notes": ["By Löwdin's projections, Al's p orbital along the axis of Vzz holds 0.80 electrons, and the two across it 0.86 each on average. These counts move charge from anions to cations, so they compare only between sites with like neighbours, and to about 0.03 electron. In our tests an imbalance of under 0.2 electron followed the gradient poorly.", "The gradient at Pd1 and Pd2 is what is left of large parts that cancel. In our repeats of gradients over 0.3 × 10²¹ V/m² that passed our other checks, our DFT code's and VASP's sizes differed by over a quarter at 3 of 36 sites of Pd and 12 of 55 of Pt.", "At Y, Mg, Pd1 and Pd2, a coarser mesh of k-points may change the gradient by up to a quarter, or by 0.04 × 10²¹ V/m² where it is small."]}, "run_times": {"this_property": ["Our DFT code, r²SCAN single point with electric field gradients, 2 runs (8 atoms): 8 s (1,728 k-points) and 14 s (3,200 k-points) on 16 vCPUs (AMD EPYC).", "Our DFT code, r²SCAN single point (8 atoms, 722 k-points): 18 s on 4 vCPUs (AMD EPYC).", "Together these used 7.1 vCPU-minutes."]}}